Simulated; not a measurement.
{"material": "amorphous SiO₂/largely crystalline HfO₂ with an oxide layer of 50% Dy and 50% Pa", "family": "dipole layers between amorphous silica and largely crystalline hafnia", "design": {"dopant": "Dy", "codopant": "Pa", "share": 50}, "added_cations_1e14_per_cm2": {"Dy": 3.63, "Pa": 3.63}, "method": "Learned potentials made this structure. NEP89 quenched the two films, and PET-MAD relaxed them, and then, with every mass set to 25 u, melted the middle of the stack at 5000 K, held it at 3200 K for 4.5 ps, cooled it to 1400 K in 9 ps and then to 100 K, and relaxed it. r²SCAN in our DFT code at 500 eV (PAW, Γ point, dipole correction) then relaxed it for up to 12 steps, towards 0.12 eV/Å. Atoms tagged 0 stayed where the potentials put them, and those tagged 2 moved as one body. The undoped stacks' and crystalline oxides' values were calculated beforehand in our DFT code, with the same PAW files. A threshold shift is the vacuum step of a blank, which is the same stack with a layer of HfO₂, less this stack's. The learned potential is poor for open 4f shells, so it melted Y in place of Dy, and only the DFT relaxation tells the two apart. There Dy is trivalent, with its 4f electrons held in the core, so their levels are left out of the gap.", "check_against_measurements": "This method missed its check: for six elements, differences between mean shifts were 0.32 V off, where 0.25 was allowed and predicting no change gives 0.44. That supports a large change's direction, and not its size. The other quantities are unchecked. Measured with Dy alone, in other stacks: about −0.25 V from a 1 nm cap, of which an unknown share reached the interface (Van Elshocht et al., Journal of Vacuum Science and Technology B 27, 209, 2009). No measured shift was compared for Pa.", "limits": "There is no silicon channel, gate metal or fixed charge, and the layer was put at the interface by hand. The potentials have no explicit long-range electrostatics. PET-MAD's energies favour large dipoles more than r²SCAN's do, so it probably exaggerates differences between layers. The slab's free faces can set its gap. The melt's height is fixed by an assumed volume for each oxide, which the added thickness mostly repeats.", "note": "This is one small glass. Its step scatters from glass to glass by 0.6 to 1.2 V, depending on the layer, so only the mean of many is a prediction. A state's shares are as our DFT code divides it among the atoms, and another division would give other shares.", "caution": "Some of these results are doubtful; see the notes after them.", "zero_of_the_shifts": "The blank only adds HfO₂ to HfO₂, which should shift nothing, yet its vacuum step lies 0.26 ± 0.05 V from that of the stack with no layer, for an unknown cause. So the zero of these shifts is unsure by about that much, and those from the blank were mostly more negative than the measured ones. This layer's mean shift is negative from the blank and positive from the stack with no layer, so the calculation doesn't show which way it moves a threshold.", "threshold_shift_of_all_cells_V": {"mean": -0.192, "standard_error": 0.068, "cells": 128, "mean_from_the_stack_with_no_layer": 0.073}, "r2SCAN": {"vacuum_step_hafnia_less_silica_eV": -0.701, "slab_gap_eV": 2.162, "highest_filled_state_shares": {"O": 0.94, "Si": 0.0, "Hf": 0.06, "Pa": 0.0, "Dy": 0.0}, "lowest_empty_state_shares": {"O": 0.08, "Si": 0.0, "Hf": 0.0, "Pa": 0.92, "Dy": 0.0}, "threshold_shift_V": -1.226, "largest_force_left_eV_per_angstrom": 0.203, "dopants": {"Dy": {"effective_coordination_number": 5.82, "oxygen_bond_angstrom": 2.283, "share_of_its_oxygens_on_Si": 0.38, "share_of_its_oxygens_on_Hf": 0.43}, "Pa": {"effective_coordination_number": 4.17, "oxygen_bond_angstrom": 2.086, "share_of_its_oxygens_on_Si": 0.39, "share_of_its_oxygens_on_Hf": 0.44}}, "Si_O_Si_bridges": 40, "oxygens_on_one_Si": 16, "O_O_bonds": 0}, "structure_from_the_learned_potentials": {"cell_angstrom": [10.5, 10.5, 30.0], "elements": "O O O O Si O O Si Si Si O O Si O O O O Si Si O O O O O Si Si O Si O O O O O Si Si Si O Si Si Si Si O O O O O O Si O O O O O O O O O O Si Si Si O O Si O O Si O O O Si O O O O O Hf O O Hf O O O O Hf O O O O O O O Hf O Hf O Hf O O Hf O O Hf Hf Hf Hf O Hf Hf O O Hf O O Hf O O O O O O Hf Hf O Hf O O O O O Hf Hf Hf O O Hf O Hf O O Hf O O O O O Pa O O O Dy O O Pa O O O O Dy Pa O O Pa O Dy O O Dy", "tags": "101101000001100010010001011001010111111110001101100101011110111010010001211112222122122111112211122211121112211212122121211121121212222212211222111111111111111111111111", "positions_angstrom": [[2.513, 6.465, 10.684], [8.428, 9.501, 7.645], [1.21, 2.616, 9.796], [5.69, 3.932, 12.779], [6.46, 1.243, 6.168], [5.788, 5.886, 14.741], [7.334, 5.438, 5.885], [0.918, 10.482, 6.682], [5.293, 10.36, 8.413], [8.407, 6.592, 6.344], [3.147, 2.494, 6.251], [9.163, 8.89, 12.002], [7.866, 9.483, 11.241], [2.041, 4.934, 6.222], [6.105, 4.55, 8.135], [6.341, 0.931, 7.761], [3.702, 9.749, 12.3], [0.314, 2.493, 8.495], [7.405, 8.448, 8.34], [0.49, 8.054, 10.045], [0.814, 1.424, 7.405], [8.409, 8.034, 5.513], [5.873, 8.886, 7.952], [4.874, 5.538, 9.97], [0.693, 5.272, 7.089], [3.923, 0.461, 13.414], [4.097, 1.78, 12.504], [3.574, 0.929, 6.296], [9.287, 2.164, 8.888], [5.007, 10.468, 9.998], [3.861, 0.274, 7.772], [5.654, 9.14, 18.472], [2.281, 0.068, 5.784], [0.912, 9.529, 9.501], [6.784, 10.237, 13.934], [4.12, 6.558, 10.917], [7.578, 5.651, 12.781], [1.097, 6.53, 9.901], [9.256, 1.387, 10.334], [5.269, 2.134, 17.144], [3.888, 9.536, 10.713], [7.872, 6.982, 7.836], [10.147, 10.115, 5.734], [5.003, 0.852, 5.498], [4.842, 6.432, 12.364], [10.435, 0.15, 10.177], [0.218, 3.897, 7.754], [4.459, 3.228, 11.9], [5.007, 3.004, 10.328], [9.927, 5.966, 6.318], [1.153, 6.205, 8.317], [5.598, 3.776, 17.06], [7.592, 0.254, 5.508], [4.414, 8.066, 10.407], [3.555, 4.084, 8.262], [7.956, 0.478, 10.603], [0.478, 7.677, 16.774], [1.339, 0.578, 16.66], [9.3, 0.747, 15.239], [6.264, 4.364, 6.503], [5.957, 5.558, 13.195], [2.373, 9.815, 10.162], [0.115, 5.6, 10.784], [4.898, 4.13, 9.176], [9.294, 2.474, 11.578], [6.743, 2.852, 6.054], [3.355, 4.049, 6.636], [8.869, 0.371, 16.766], [0.94, 9.397, 7.886], [4.732, 4.597, 5.948], [8.635, 9.6, 6.035], [7.513, 8.5, 9.973], [4.49, 9.48, 22.686], [2.549, 2.984, 18.6], [8.055, 4.231, 15.325], [8.414, 4.367, 20.902], [9.481, 4.111, 19.203], [7.259, 0.734, 24.446], [1.961, 9.478, 22.48], [0.719, 2.48, 24.068], [7.259, 7.736, 24.458], [0.546, 7.711, 20.385], [7.259, 4.229, 24.452], [4.816, 4.234, 24.495], [1.77, 2.412, 20.406], [4.816, 7.728, 24.497], [4.494, 2.482, 22.681], [2.847, 9.395, 18.824], [8.14, 2.482, 18.963], [2.862, 5.998, 18.852], [3.145, 4.211, 20.84], [2.622, 0.229, 14.319], [5.964, 2.481, 24.075], [9.738, 9.48, 22.689], [1.742, 6.181, 17.106], [3.067, 7.733, 20.8], [6.768, 2.187, 20.451], [4.817, 0.733, 24.497], [7.21, 5.989, 22.497], [5.963, 9.48, 24.078], [8.269, 7.638, 20.694], [0.294, 9.581, 18.612], [1.709, 9.223, 17.174], [0.714, 5.981, 24.071], [1.606, 9.572, 20.394], [9.426, 0.822, 18.912], [8.359, 0.736, 20.809], [3.376, 7.73, 22.966], [5.958, 5.981, 24.078], [10.186, 10.06, 14.632], [0.552, 4.14, 20.55], [8.623, 7.732, 22.979], [7.769, 7.664, 17.116], [7.209, 9.482, 22.493], [7.0, 6.0, 20.358], [4.493, 5.983, 22.678], [10.071, 4.234, 24.499], [0.442, 0.888, 20.304], [2.012, 7.734, 24.444], [2.894, 0.755, 20.875], [9.739, 5.984, 22.685], [1.539, 6.012, 20.444], [6.824, 9.401, 20.395], [0.026, 2.573, 18.16], [3.379, 4.232, 22.963], [5.794, 0.526, 20.718], [5.902, 4.163, 20.472], [1.966, 2.483, 22.48], [5.703, 7.678, 20.589], [2.012, 4.228, 24.437], [4.259, 7.81, 19.067], [3.381, 0.731, 22.963], [8.627, 4.233, 22.978], [10.072, 0.732, 24.498], [9.742, 2.484, 22.685], [0.718, 9.478, 24.07], [8.156, 9.676, 18.842], [8.629, 0.732, 22.975], [2.012, 0.729, 24.434], [5.2, 2.171, 18.842], [7.078, 9.582, 17.03], [1.963, 5.987, 22.484], [10.07, 7.729, 24.502], [7.214, 2.486, 22.491], [1.895, 4.534, 16.029], [10.15, 4.614, 13.265], [8.53, 3.435, 13.616], [0.867, 7.941, 13.163], [3.113, 4.073, 11.934], [5.319, 0.348, 14.193], [9.431, 7.658, 18.597], [5.494, 6.101, 18.602], [0.952, 1.314, 12.537], [0.928, 9.903, 12.872], [3.784, 2.05, 16.465], [0.327, 5.692, 18.537], [10.013, 2.216, 15.072], [7.099, 9.172, 15.064], [6.814, 5.705, 16.584], [1.662, 2.511, 16.489], [6.751, 9.633, 12.422], [6.244, 0.958, 16.752], [4.36, 4.188, 18.989], [7.956, 0.951, 14.183], [9.614, 6.727, 12.409], [8.162, 5.569, 18.672], [3.113, 7.68, 16.981], [1.049, 3.533, 11.675]]}, "structure_after_r2SCAN": {"cell_angstrom": [10.5, 10.5, 30.0], "elements": "O O O O Si O O Si Si Si O O Si O O O O Si Si O O O O O Si Si O Si O O O O O Si Si Si O Si Si Si Si O O O O O O Si O O O O O O O O O O Si Si Si O O Si O O Si O O O Si O O O O O Hf O O Hf O O O O Hf O O O O O O O Hf O Hf O Hf O O Hf O O Hf Hf Hf Hf O Hf Hf O O Hf O O Hf O O O O O O Hf Hf O Hf O O O O O Hf Hf Hf O O Hf O Hf O O Hf O O O O O Pa O O O Dy O O Pa O O O O Dy Pa O O Pa O Dy O O Dy", "tags": "101101000001100010010001011001010111111110001101100101011110111010010001211112222122122111112211122211121112211212122121211121121212222212211222111111111111111111111111", "positions_angstrom": [[2.538, 6.358, 10.689], [8.428, 9.501, 7.645], [1.197, 2.575, 9.809], [5.766, 3.78, 12.661], [6.46, 1.243, 6.168], [5.656, 5.491, 14.743], [7.334, 5.438, 5.885], [0.918, 10.482, 6.682], [5.293, 10.36, 8.413], [8.407, 6.592, 6.344], [3.147, 2.494, 6.251], [9.137, 8.776, 11.984], [7.846, 9.391, 11.227], [2.041, 4.934, 6.222], [6.105, 4.55, 8.135], [6.341, 0.931, 7.761], [3.55, 9.699, 12.307], [0.314, 2.493, 8.495], [7.405, 8.448, 8.34], [0.543, 8.021, 10.066], [0.814, 1.424, 7.405], [8.409, 8.034, 5.513], [5.873, 8.886, 7.952], [4.906, 5.498, 10.015], [0.693, 5.272, 7.089], [3.898, 0.414, 13.376], [4.293, 1.627, 12.406], [3.574, 0.929, 6.296], [9.287, 2.164, 8.888], [4.99, 10.422, 10.004], [3.861, 0.274, 7.772], [5.422, 8.189, 18.215], [2.281, 0.068, 5.784], [0.923, 9.488, 9.481], [6.676, 9.915, 13.909], [4.136, 6.503, 10.966], [7.588, 5.501, 12.849], [1.116, 6.48, 9.921], [9.239, 1.318, 10.292], [5.267, 1.4, 17.045], [3.867, 9.498, 10.723], [7.872, 6.982, 7.836], [10.147, 10.115, 5.734], [5.003, 0.852, 5.498], [4.868, 6.319, 12.402], [10.416, 0.091, 10.139], [0.218, 3.897, 7.754], [4.511, 3.103, 11.82], [5.014, 2.934, 10.245], [9.927, 5.966, 6.318], [1.153, 6.205, 8.317], [5.697, 2.977, 17.003], [7.592, 0.254, 5.508], [4.404, 8.021, 10.486], [3.555, 4.084, 8.262], [7.956, 0.399, 10.604], [0.196, 6.785, 16.623], [1.553, -0.284, 16.561], [9.158, 0.305, 15.261], [6.264, 4.364, 6.503], [5.959, 5.375, 13.198], [2.377, 9.8, 10.13], [0.13, 5.551, 10.817], [4.898, 4.13, 9.176], [9.228, 2.435, 11.517], [6.743, 2.852, 6.054], [3.355, 4.049, 6.636], [8.735, -0.32, 16.695], [0.94, 9.397, 7.886], [4.732, 4.597, 5.948], [8.635, 9.6, 6.035], [7.51, 8.434, 9.958], [4.122, 8.567, 22.527], [2.32, 2.123, 18.386], [8.002, 3.793, 15.245], [8.047, 3.443, 20.736], [9.206, 3.223, 19.107], [6.891, -0.179, 24.286], [1.593, 8.566, 22.321], [0.351, 1.568, 23.909], [6.89, 6.823, 24.298], [0.257, 6.804, 20.191], [6.89, 3.316, 24.293], [4.447, 3.322, 24.335], [1.381, 1.513, 20.168], [4.447, 6.816, 24.338], [4.126, 1.57, 22.522], [2.585, 8.47, 18.7], [7.878, 1.605, 18.826], [2.605, 5.118, 18.675], [2.806, 3.303, 20.647], [2.533, 0.494, 14.213], [5.596, 1.568, 23.915], [9.369, 8.567, 22.53], [1.455, 5.287, 16.95], [2.766, 6.784, 20.655], [6.471, 1.324, 20.288], [4.449, -0.18, 24.338], [6.842, 5.076, 22.338], [5.594, 8.567, 23.919], [7.954, 6.751, 20.557], [0.042, 8.749, 18.456], [1.444, 8.332, 17.067], [0.346, 5.068, 23.911], [1.318, 8.691, 20.262], [9.182, -0.056, 18.878], [8.012, -0.16, 20.667], [3.008, 6.818, 22.806], [5.59, 5.069, 23.919], [10.148, 9.752, 14.534], [0.22, 3.287, 20.475], [8.255, 6.82, 22.82], [7.656, 6.89, 16.86], [6.84, 8.569, 22.334], [6.684, 5.13, 20.214], [4.125, 5.07, 22.519], [9.703, 3.322, 24.34], [0.106, -0.107, 20.344], [1.644, 6.821, 24.285], [2.566, -0.118, 20.675], [9.371, 5.071, 22.526], [1.268, 5.112, 20.28], [6.532, 8.531, 20.229], [-0.107, 1.606, 18.418], [3.011, 3.319, 22.803], [5.486, -0.358, 20.5], [5.538, 3.308, 20.337], [1.597, 1.57, 22.321], [5.392, 6.821, 20.428], [1.644, 3.315, 24.278], [3.979, 6.925, 18.913], [3.013, -0.182, 22.804], [8.259, 3.32, 22.818], [9.704, -0.181, 24.338], [9.373, 1.572, 22.526], [0.349, 8.566, 23.91], [7.914, 8.783, 18.697], [8.261, -0.181, 22.815], [1.644, -0.184, 24.274], [4.987, 1.354, 18.7], [6.909, 8.756, 16.886], [1.595, 5.074, 22.325], [9.702, 6.816, 24.342], [6.846, 1.574, 22.332], [1.792, 3.694, 15.822], [10.102, 4.393, 13.268], [8.497, 3.164, 13.53], [0.872, 7.812, 13.071], [3.133, 3.886, 11.948], [5.223, 0.053, 14.196], [9.178, 6.779, 18.487], [5.221, 5.227, 18.468], [0.704, 1.186, 12.526], [0.827, 9.76, 12.759], [3.801, 1.504, 16.333], [0.07, 4.757, 18.373], [9.908, 1.759, 15.24], [6.984, 8.683, 14.851], [6.611, 4.984, 16.567], [1.697, 1.643, 16.169], [6.662, 9.5, 12.33], [6.127, 0.143, 16.684], [4.06, 3.316, 18.845], [7.855, 0.595, 14.198], [9.588, 6.563, 12.483], [7.917, 4.771, 18.565], [2.812, 6.793, 16.818], [1.051, 3.433, 11.712]]}, "notes_on_the_results": {"known_limit": "Where our DFT code holds a lanthanide's 4f shell in the core, it uses pslibrary's PAW files with an added f projector. That projector was set by agreement with VASP, so a repeat in VASP isn't wholly independent. "}, "run_times": ["melt and quench of 2 cells with the learned potential PET-MAD, 64 runs (168 atoms): 2,068 to 5,717 s each on 4 vCPUs (AMD EPYC, Intel Xeon).", "r²SCAN relaxation in our DFT code, 128 runs (168 atoms): 324 to 1,745 s each on 16 vCPUs (AMD EPYC, Intel Xeon).", "HSE06 single point in our DFT code, 4 runs (168 atoms): 558 to 1,203 s each on 16 vCPUs (AMD EPYC, Intel Xeon)."]}